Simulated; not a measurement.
{"material": "amorphous P₀.₉Al₀.₁O₂.₄ on GaN", "family": "amorphous insulators on GaN and silicon carbide", "design": {"channel": "GaN", "host": "P", "guest": "Al", "share": 0.1, "nitrogen": 0}, "what": "one periodic stack of amorphous P₀.₉Al₀.₁O₂.₄ and GaN(0001), with two interfaces", "formula": "Al3Ga120H18N120O91P31", "method": "Quenched from the melt with the learned potential PET-MAD, and partly relaxed in r²SCAN with the channel's inner planes held. The barriers use this stack's line-up, HSE06 edges for the channel, and dielectric-dependent PBE0 edges for the vibrating glass. The channel is two mirrored halves, whose backs are capped with hydrogen and face each other across a gap.", "check_against_measurements": {"summary": "Barriers for holes were compared with 18 photoemission values from three groups, mostly of simple oxides on GaN. A change of insulator within one group's values was 0.63 eV off, against 1.03 eV for predicting no change, but among the metal oxides alone it was hardly better than predicting no change. Barriers for electrons failed the same check (1.6 eV off, no better than no change), and oxynitrides, the interface's own dipole and the other properties are unchecked.", "properties": {"barrier for holes": {"bar": "missed, with an error in a change of 0.63 eV, where 0.5 was allowed and predicting no change gives 1.03", "least_change_taken_as_resolved": "0.65 eV"}}, "failed": {"barrier for electrons": "an error in a change of 1.63 eV, against a bar of 0.50 and 1.60 for predicting no change"}}, "known_limit": "Against 12 measured cases on GaN and SiC, ten of this method's conduction edges were within about 0.8 eV, as often high as low. MgO's was about 3 eV too low, and that of an oxide of Al and Ti 1.5 eV too high. So a change in the barrier for electrons between insulators was no better than predicting none.", "caveats": ["By our own rule, a cell is partly crystallised if its cations' strongest Bragg peak is over half a perfect crystal's. Glassy ones have 0.15 to 0.4 of it, and some lie between.", "The hybrid's gaps of these glasses can miss those of real films by about 2 eV either way. Silica's is 9.9 eV against a measured 8.9 (Afanas'ev and Stesmans, 2000), and MgO's barriers on GaN are 2.3 eV for holes and 0.1 for electrons, against a measured 1.2 and 2.8 (Supardan and colleagues, 2019)."], "quench_ps": 13.8, "partly_crystallised": false, "strongest_bragg_peak_of_the_cations": 0.225, "barriers_ev": {"electrons": 6.097, "holes": 0.1}, "r2scan_gap_at_one_k_point_ev": 0.067, "largest_force_left_ev_angstrom": 0.722, "structure_from_learned_potential": {"lattice_angstrom": [[9.567, 5.524, 0.0], [-9.567, 5.524, 0.0], [0.0, 0.0, 50.972]], "sites_fractional": [["Ga", 0.0005, 0.4993, 0.5493], ["Ga", 0.1625, 0.8317, 0.5467], ["Ga", 0.9981, 0.9994, 0.5522], ["Ga", 0.1668, 0.3343, 0.5498], ["Ga", 0.3331, 0.673, 0.5497], ["Ga", 0.3309, 0.1587, 0.5505], ["Ga", 0.5031, 0.5023, 0.5509], ["Ga", 0.6651, 0.8333, 0.5498], ["Ga", 0.5021, 0.0006, 0.5475], ["Ga", 0.6689, 0.3388, 0.5521], ["Ga", 0.8335, 0.6683, 0.5471], ["Ga", 0.8372, 0.1715, 0.5504], ["N", 0.1644, 0.6653, 0.537], ["N", 0.3337, 0.9974, 0.5365], ["N", 0.1664, 0.1656, 0.5393], ["N", 0.3357, 0.5038, 0.5397], ["N", 0.5008, 0.8333, 0.5366], ["N", 0.497, 0.33, 0.5393], ["N", 0.6647, 0.668, 0.5368], ["N", 0.8332, 0.0019, 0.5392], ["N", 0.6695, 0.1724, 0.5392], ["N", 0.8345, 0.4994, 0.5373], ["N", 0.9973, 0.8373, 0.5367], ["N", 0.002, 0.3341, 0.5364], ["Ga", 0.1662, 0.6658, 0.4988], ["Ga", 0.3337, 0.0002, 0.4985], ["Ga", 0.1663, 0.166, 0.4999], ["Ga", 0.3341, 0.5006, 0.4999], ["Ga", 0.5003, 0.8328, 0.4987], ["Ga", 0.4998, 0.3327, 0.5001], ["Ga", 0.6658, 0.6669, 0.4989], ["Ga", 0.8337, 0.0003, 0.4999], ["Ga", 0.668, 0.1686, 0.4997], ["Ga", 0.8334, 0.4991, 0.4991], ["Ga", 0.9992, 0.8345, 0.4987], ["Ga", 0.0002, 0.3334, 0.4988], ["N", 0.0, 0.5, 0.4869], ["N", 0.1667, 0.8333, 0.4869], ["N", 0.0, 0.0, 0.4869], ["N", 0.1667, 0.3333, 0.4869], ["N", 0.3333, 0.6667, 0.4869], ["N", 0.3333, 0.1667, 0.4869], ["N", 0.5, 0.5, 0.4869], ["N", 0.6667, 0.8333, 0.4869], ["N", 0.5, 0.0, 0.4869], ["N", 0.6667, 0.3333, 0.4869], ["N", 0.8333, 0.6667, 0.4869], ["N", 0.8333, 0.1667, 0.4869], ["Ga", 0.0, 0.5, 0.4485], ["Ga", 0.1667, 0.8333, 0.4485], ["Ga", 0.0, 0.0, 0.4485], ["Ga", 0.1667, 0.3333, 0.4485], ["Ga", 0.3333, 0.6667, 0.4485], ["Ga", 0.3333, 0.1667, 0.4485], ["Ga", 0.5, 0.5, 0.4485], ["Ga", 0.6667, 0.8333, 0.4485], ["Ga", 0.5, 0.0, 0.4485], ["Ga", 0.6667, 0.3333, 0.4485], ["Ga", 0.8333, 0.6667, 0.4485], ["Ga", 0.8333, 0.1667, 0.4485], ["N", 0.1667, 0.6667, 0.436], ["N", 0.3333, 1.0, 0.436], ["N", 0.1667, 0.1667, 0.436], ["N", 0.3333, 0.5, 0.436], ["N", 0.5, 0.8333, 0.436], ["N", 0.5, 0.3333, 0.436], ["N", 0.6667, 0.6667, 0.436], ["N", 0.8333, 1.0, 0.436], ["N", 0.6667, 0.1667, 0.436], ["N", 0.8333, 0.5, 0.436], ["N", 0.0, 0.8333, 0.436], ["N", 1.0, 0.3333, 0.436], ["Ga", 0.1667, 0.6667, 0.3976], ["Ga", 0.3333, 1.0, 0.3976], ["Ga", 0.1667, 0.1667, 0.3976], ["Ga", 0.3333, 0.5, 0.3976], ["Ga", 0.5, 0.8333, 0.3976], ["Ga", 0.5, 0.3333, 0.3976], ["Ga", 0.6667, 0.6667, 0.3976], ["Ga", 0.8333, 1.0, 0.3976], ["Ga", 0.6667, 0.1667, 0.3976], ["Ga", 0.8333, 0.5, 0.3976], ["Ga", 0.0, 0.8333, 0.3976], ["Ga", 1.0, 0.3333, 0.3976], ["N", 0.0, 0.5, 0.385], ["N", 0.1667, 0.8333, 0.385], ["N", 0.0, 0.0, 0.385], ["N", 0.1667, 0.3333, 0.385], ["N", 0.3333, 0.6667, 0.385], ["N", 0.3333, 0.1667, 0.385], ["N", 0.5, 0.5, 0.385], ["N", 0.6667, 0.8333, 0.385], ["N", 0.5, 0.0, 0.385], ["N", 0.6667, 0.3333, 0.385], ["N", 0.8333, 0.6667, 0.385], ["N", 0.8333, 0.1667, 0.385], ["Ga", 0.0, 0.5, 0.3466], ["Ga", 0.1667, 0.8333, 0.3466], ["Ga", 0.0, 0.0, 0.3466], ["Ga", 0.1667, 0.3333, 0.3466], ["Ga", 0.3333, 0.6667, 0.3466], ["Ga", 0.3333, 0.1667, 0.3466], ["Ga", 0.5, 0.5, 0.3466], ["Ga", 0.6667, 0.8333, 0.3466], ["Ga", 0.5, 0.0, 0.3466], ["Ga", 0.6667, 0.3333, 0.3466], ["Ga", 0.8333, 0.6667, 0.3466], ["Ga", 0.8333, 0.1667, 0.3466], ["N", 0.1667, 0.6667, 0.3341], ["N", 0.3333, 1.0, 0.3341], ["N", 0.1667, 0.1667, 0.3341], ["N", 0.3333, 0.5, 0.3341], ["N", 0.5, 0.8333, 0.3341], ["N", 0.5, 0.3333, 0.3341], ["N", 0.6667, 0.6667, 0.3341], ["N", 0.8333, 1.0, 0.3341], ["N", 0.6667, 0.1667, 0.3341], ["N", 0.8333, 0.5, 0.3341], ["N", 0.0, 0.8333, 0.3341], ["N", 1.0, 0.3333, 0.3341], ["H", 0.3333, 1.0, 0.3141], ["H", 0.1667, 0.1667, 0.3141], ["H", 0.3333, 0.5, 0.3141], ["H", 0.5, 0.8333, 0.3141], ["H", 0.6667, 0.6667, 0.3141], ["H", 0.6667, 0.1667, 0.3141], ["H", 0.8333, 0.5, 0.3141], ["H", 0.0, 0.8333, 0.3141], ["H", 1.0, 0.3333, 0.3141], ["Ga", 0.0017, 0.5022, 0.0001], ["Ga", 0.1697, 0.8313, 0.0016], ["Ga", 0.0026, 0.999, 0.0014], ["Ga", 0.1685, 0.3344, 0.0007], ["Ga", 0.3381, 0.6571, 0.9988], ["Ga", 0.337, 0.1713, 0.0004], ["Ga", 0.5056, 0.4967, 0.0015], ["Ga", 0.6738, 0.8323, 0.9996], ["Ga", 0.5033, 0.0003, 0.0012], ["Ga", 0.668, 0.3308, 0.0042], ["Ga", 0.8367, 0.6666, 0.0034], ["Ga", 0.833, 0.1667, 0.0011], ["N", 0.1739, 0.6643, 0.012], ["N", 0.335, 0.0013, 0.0115], ["N", 0.1671, 0.1662, 0.0122], ["N", 0.3384, 0.495, 0.0135], ["N", 0.5032, 0.8298, 0.0103], ["N", 0.5017, 0.3304, 0.0145], ["N", 0.669, 0.6658, 0.013], ["N", 0.8354, 0.0007, 0.0124], ["N", 0.6677, 0.163, 0.015], ["N", 0.8357, 0.5003, 0.0136], ["N", 0.0041, 0.8335, 0.014], ["N", 0.9996, 0.3345, 0.0121], ["Ga", 0.168, 0.6659, 0.0508], ["Ga", 0.3338, 0.0008, 0.0509], ["Ga", 0.1669, 0.167, 0.051], ["Ga", 0.3339, 0.4994, 0.0514], ["Ga", 0.5003, 0.8323, 0.0503], ["Ga", 0.4996, 0.3329, 0.0521], ["Ga", 0.6664, 0.6665, 0.0516], ["Ga", 0.8333, 0.0001, 0.0511], ["Ga", 0.667, 0.1657, 0.0523], ["Ga", 0.8342, 0.5001, 0.0519], ["Ga", 0.0009, 0.8339, 0.0519], ["Ga", 0.9998, 0.3336, 0.0509], ["N", 0.0, 0.5, 0.0635], ["N", 0.1667, 0.8333, 0.0635], ["N", 0.0, 0.0, 0.0635], ["N", 0.1667, 0.3333, 0.0635], ["N", 0.3333, 0.6667, 0.0635], ["N", 0.3333, 0.1667, 0.0635], ["N", 0.5, 0.5, 0.0635], ["N", 0.6667, 0.8333, 0.0635], ["N", 0.5, 0.0, 0.0635], ["N", 0.6667, 0.3333, 0.0635], ["N", 0.8333, 0.6667, 0.0635], ["N", 0.8333, 0.1667, 0.0635], ["Ga", 0.0, 0.5, 0.1019], ["Ga", 0.1667, 0.8333, 0.1019], ["Ga", 0.0, 0.0, 0.1019], ["Ga", 0.1667, 0.3333, 0.1019], ["Ga", 0.3333, 0.6667, 0.1019], ["Ga", 0.3333, 0.1667, 0.1019], ["Ga", 0.5, 0.5, 0.1019], ["Ga", 0.6667, 0.8333, 0.1019], ["Ga", 0.5, 0.0, 0.1019], ["Ga", 0.6667, 0.3333, 0.1019], ["Ga", 0.8333, 0.6667, 0.1019], ["Ga", 0.8333, 0.1667, 0.1019], ["N", 0.1667, 0.6667, 0.1145], ["N", 0.3333, 1.0, 0.1145], ["N", 0.1667, 0.1667, 0.1145], ["N", 0.3333, 0.5, 0.1145], ["N", 0.5, 0.8333, 0.1145], ["N", 0.5, 0.3333, 0.1145], ["N", 0.6667, 0.6667, 0.1145], ["N", 0.8333, 1.0, 0.1145], ["N", 0.6667, 0.1667, 0.1145], ["N", 0.8333, 0.5, 0.1145], ["N", 0.0, 0.8333, 0.1145], ["N", 1.0, 0.3333, 0.1145], ["Ga", 0.1667, 0.6667, 0.1529], ["Ga", 0.3333, 1.0, 0.1529], ["Ga", 0.1667, 0.1667, 0.1529], ["Ga", 0.3333, 0.5, 0.1529], ["Ga", 0.5, 0.8333, 0.1529], ["Ga", 0.5, 0.3333, 0.1529], ["Ga", 0.6667, 0.6667, 0.1529], ["Ga", 0.8333, 1.0, 0.1529], ["Ga", 0.6667, 0.1667, 0.1529], ["Ga", 0.8333, 0.5, 0.1529], ["Ga", 0.0, 0.8333, 0.1529], ["Ga", 1.0, 0.3333, 0.1529], ["N", 0.0, 0.5, 0.1654], ["N", 0.1667, 0.8333, 0.1654], ["N", 0.0, 0.0, 0.1654], ["N", 0.1667, 0.3333, 0.1654], ["N", 0.3333, 0.6667, 0.1654], ["N", 0.3333, 0.1667, 0.1654], ["N", 0.5, 0.5, 0.1654], ["N", 0.6667, 0.8333, 0.1654], ["N", 0.5, 0.0, 0.1654], ["N", 0.6667, 0.3333, 0.1654], ["N", 0.8333, 0.6667, 0.1654], ["N", 0.8333, 0.1667, 0.1654], ["Ga", 0.0, 0.5, 0.2038], ["Ga", 0.1667, 0.8333, 0.2038], ["Ga", 0.0, 0.0, 0.2038], ["Ga", 0.1667, 0.3333, 0.2038], ["Ga", 0.3333, 0.6667, 0.2038], ["Ga", 0.3333, 0.1667, 0.2038], ["Ga", 0.5, 0.5, 0.2038], ["Ga", 0.6667, 0.8333, 0.2038], ["Ga", 0.5, 0.0, 0.2038], ["Ga", 0.6667, 0.3333, 0.2038], ["Ga", 0.8333, 0.6667, 0.2038], ["Ga", 0.8333, 0.1667, 0.2038], ["N", 0.1667, 0.6667, 0.2164], ["N", 0.3333, 1.0, 0.2164], ["N", 0.1667, 0.1667, 0.2164], ["N", 0.3333, 0.5, 0.2164], ["N", 0.5, 0.8333, 0.2164], ["N", 0.5, 0.3333, 0.2164], ["N", 0.6667, 0.6667, 0.2164], ["N", 0.8333, 1.0, 0.2164], ["N", 0.6667, 0.1667, 0.2164], ["N", 0.8333, 0.5, 0.2164], ["N", 0.0, 0.8333, 0.2164], ["N", 1.0, 0.3333, 0.2164], ["H", 0.3333, 1.0, 0.2364], ["H", 0.1667, 0.1667, 0.2364], ["H", 0.3333, 0.5, 0.2364], ["H", 0.5, 0.8333, 0.2364], ["H", 0.6667, 0.6667, 0.2364], ["H", 0.6667, 0.1667, 0.2364], ["H", 0.8333, 0.5, 0.2364], ["H", 0.0, 0.8333, 0.2364], ["H", 1.0, 0.3333, 0.2364], ["O", 0.3441, 0.1069, 0.8098], ["O", 0.9839, 0.5471, 0.9647], ["O", 0.7095, 0.5605, 0.6252], ["O", 0.1425, 0.3393, 0.5861], ["O", 0.9488, 0.2363, 0.7286], ["O", 0.4242, 0.7368, 0.75], ["P", 0.6551, 0.1978, 0.6927], ["P", 0.7526, 0.7052, 0.6402], ["O", 0.2991, 0.1685, 0.6643], ["O", 0.9924, 0.2569, 0.7779], ["O", 0.9833, 0.9703, 0.965], ["O", 0.8464, 0.9724, 0.7086], ["O", 0.3462, 0.2255, 0.9652], ["O", 0.3197, 0.1103, 0.7166], ["P", 0.0116, 0.3437, 0.5949], ["O", 0.1675, 0.6769, 0.758], ["P", 0.225, 0.9569, 0.6002], ["P", 0.4553, 0.2002, 0.7284], ["O", 0.1334, 0.8348, 0.5824], ["O", 0.5776, 0.2277, 0.8876], ["O", 0.6834, 0.3884, 0.5883], ["O", 0.8971, 0.5572, 0.6601], ["O", 0.0072, 0.5219, 0.7004], ["P", 0.2601, 0.4822, 0.9467], ["O", 0.3578, 0.4165, 0.9352], ["O", 0.4344, 0.9552, 0.7831], ["O", 0.7222, 0.8112, 0.9644], ["P", 0.0003, 0.8213, 0.9043], ["Al", 0.5494, 0.6871, 0.7445], ["O", 0.9625, 0.2731, 0.6716], ["O", 0.4555, 0.1721, 0.6281], ["O", 0.2239, 0.7481, 0.6839], ["O", 0.0128, 0.3455, 0.6254], ["P", 0.0772, 0.3662, 0.6536], ["O", 0.3034, 0.0945, 0.5858], ["O", 0.4499, 0.0872, 0.8514], ["P", 0.8612, 0.8401, 0.953], ["O", 0.6739, 0.3065, 0.9686], ["O", 0.5059, 0.9856, 0.5838], ["P", 0.4723, 0.2345, 0.654], ["O", 0.8631, 0.8231, 0.9239], ["O", 0.7593, 0.4527, 0.9133], ["O", 0.8807, 0.7059, 0.9647], ["O", 0.6286, 0.7285, 0.6304], ["O", 0.1248, 0.9505, 0.912], ["O", 0.2366, 0.5425, 0.7067], ["O", 0.7524, 0.9946, 0.6233], ["O", 0.2974, 0.3173, 0.7872], ["P", 0.224, 0.2416, 0.6754], ["O", 0.0966, 0.1613, 0.6915], ["O", 0.7961, 0.1648, 0.9647], ["O", 0.7084, 0.2364, 0.8475], ["O", 0.768, 0.713, 0.6682], ["O", 0.3246, 0.7234, 0.585], ["O", 0.7238, 0.1111, 0.6923], ["Al", 0.9117, 0.1451, 0.6975], ["O", 0.1453, 0.5208, 0.6596], ["P", 0.667, 0.1746, 0.9572], ["P", 0.0159, 0.6862, 0.9531], ["O", 0.3017, 0.8726, 0.8254], ["O", 0.8112, 0.6504, 0.5827], ["O", 0.5628, 0.3617, 0.8481], ["P", 0.4164, 0.8618, 0.8068], ["O", 0.6583, 0.1936, 0.9272], ["O", 0.1596, 0.3628, 0.9656], ["O", 0.9893, 0.9991, 0.589], ["P", 0.4234, 0.4296, 0.7158], ["O", 0.5496, 0.4729, 0.9665], ["O", 0.5813, 0.1763, 0.7203], ["O", 0.196, 0.3253, 0.6525], ["O", 0.0157, 0.478, 0.5856], ["O", 0.4903, 0.835, 0.6221], ["O", 0.3131, 0.9016, 0.6155], ["O", 0.3393, 0.3756, 0.6903], ["O", 0.5405, 0.8945, 0.8223], ["O", 0.6297, 0.2172, 0.8017], ["O", 0.1972, 0.5138, 0.9248], ["O", 0.5034, 0.3062, 0.9268], ["O", 0.2468, 0.5022, 0.769], ["P", 0.7476, 0.2326, 0.8179], ["O", 0.8135, 0.1352, 0.8159], ["P", 0.5666, 0.2386, 0.8563], ["O", 0.8926, 0.3651, 0.8107], ["O", 0.5328, 0.041, 0.9653], ["P", 0.9953, 0.9748, 0.6185], ["P", 0.9703, 0.2691, 0.8075], ["O", 0.4696, 0.2117, 0.758], ["P", 0.6387, 0.314, 0.9129], ["O", 0.5442, 0.3818, 0.6617], ["Al", 0.464, 0.1233, 0.7857], ["P", 0.867, 0.909, 0.7338], ["P", 0.6438, 0.8586, 0.6145], ["P", 0.1668, 0.601, 0.6907], ["O", 0.8224, 0.5847, 0.7082], ["O", 0.0049, 0.6923, 0.924], ["O", 0.1856, 0.9879, 0.8504], ["O", 0.3324, 0.7079, 0.7961], ["P", 0.4408, 0.356, 0.9491], ["O", 0.7214, 0.8057, 0.7447], ["O", 0.9274, 0.7486, 0.8809], ["O", 0.5127, 0.5844, 0.7153], ["O", 0.136, 0.9639, 0.6227], ["O", 0.9181, 0.0353, 0.7558], ["O", 0.9691, 0.8609, 0.7342], ["O", 0.3141, 0.3719, 0.7384], ["P", 0.2867, 0.663, 0.7654], ["P", 0.8856, 0.1589, 0.7541], ["O", 0.7438, 0.1251, 0.7614], ["O", 0.5311, 0.1513, 0.673], ["P", 0.8733, 0.5231, 0.6883], ["O", 0.5448, 0.512, 0.5869], ["O", 0.1455, 0.8087, 0.9653], ["P", 0.4086, 0.8587, 0.6001], ["O", 0.3604, 0.6103, 0.9645], ["O", 0.518, 0.3628, 0.7195], ["O", 0.7603, 0.3521, 0.6903], ["O", 0.6362, 0.8165, 0.5857], ["O", 0.0826, 0.3019, 0.8256], ["P", 0.6849, 0.5245, 0.5952], ["O", 0.8761, 0.2146, 0.5862], ["P", 0.3425, 0.4321, 0.7689], ["O", 0.4949, 0.5508, 0.7681], ["O", 0.8825, 0.8153, 0.6233], ["O", 0.0048, 0.0749, 0.6379], ["P", 0.3008, 0.0111, 0.8336]]}, "structure_after_r2scan": {"lattice_angstrom": [[9.567, 5.524, 0.0], [-9.567, 5.524, 0.0], [0.0, 0.0, 50.972]], "sites_fractional": [["Ga", 0.0011, 0.4983, 0.5493], ["Ga", 0.1639, 0.83, 0.5482], ["Ga", 0.9968, 0.9952, 0.5536], ["Ga", 0.1668, 0.3332, 0.5499], ["Ga", 0.337, 0.6753, 0.5507], ["Ga", 0.3312, 0.1579, 0.551], ["Ga", 0.5046, 0.5016, 0.5515], ["Ga", 0.662, 0.8285, 0.5492], ["Ga", 0.5027, 1.0, 0.5477], ["Ga", 0.669, 0.3369, 0.5518], ["Ga", 0.8327, 0.666, 0.5482], ["Ga", 0.8355, 0.1687, 0.5501], ["N", 0.166, 0.6647, 0.5372], ["N", 0.3334, 0.9961, 0.5367], ["N", 0.165, 0.163, 0.5396], ["N", 0.3366, 0.5038, 0.54], ["N", 0.5003, 0.8341, 0.5357], ["N", 0.4966, 0.328, 0.5389], ["N", 0.6655, 0.6645, 0.5363], ["N", 0.8326, 0.9986, 0.5395], ["N", 0.6695, 0.1712, 0.5385], ["N", 0.8354, 0.4989, 0.5372], ["N", 0.9982, 0.8346, 0.5374], ["N", 0.0019, 0.3325, 0.5362], ["Ga", 0.1666, 0.6661, 0.4993], ["Ga", 0.3334, 0.9998, 0.499], ["Ga", 0.166, 0.1655, 0.5004], ["Ga", 0.3345, 0.5012, 0.5004], ["Ga", 0.4998, 0.8329, 0.4986], ["Ga", 0.4996, 0.3325, 0.5003], ["Ga", 0.6661, 0.6661, 0.499], ["Ga", 0.8337, 0.9997, 0.5004], ["Ga", 0.6677, 0.1684, 0.4998], ["Ga", 0.8337, 0.4995, 0.4994], ["Ga", 0.9993, 0.834, 0.4994], ["Ga", 0.0003, 0.3334, 0.4989], ["N", 0.0, 0.5, 0.4869], ["N", 0.1667, 0.8333, 0.4869], ["N", 0.0, 0.0, 0.4869], ["N", 0.1667, 0.3333, 0.4869], ["N", 0.3333, 0.6667, 0.4869], ["N", 0.3333, 0.1667, 0.4869], ["N", 0.5, 0.5, 0.4869], ["N", 0.6667, 0.8333, 0.4869], ["N", 0.5, 0.0, 0.4869], ["N", 0.6667, 0.3333, 0.4869], ["N", 0.8333, 0.6667, 0.4869], ["N", 0.8333, 0.1667, 0.4869], ["Ga", 0.0, 0.5, 0.4485], ["Ga", 0.1667, 0.8333, 0.4485], ["Ga", 0.0, 0.0, 0.4485], ["Ga", 0.1667, 0.3333, 0.4485], ["Ga", 0.3333, 0.6667, 0.4485], ["Ga", 0.3333, 0.1667, 0.4485], ["Ga", 0.5, 0.5, 0.4485], ["Ga", 0.6667, 0.8333, 0.4485], ["Ga", 0.5, 0.0, 0.4485], ["Ga", 0.6667, 0.3333, 0.4485], ["Ga", 0.8333, 0.6667, 0.4485], ["Ga", 0.8333, 0.1667, 0.4485], ["N", 0.1667, 0.6667, 0.436], ["N", 0.3333, 1.0, 0.436], ["N", 0.1667, 0.1667, 0.436], ["N", 0.3333, 0.5, 0.436], ["N", 0.5, 0.8333, 0.436], ["N", 0.5, 0.3333, 0.436], ["N", 0.6667, 0.6667, 0.436], ["N", 0.8333, 1.0, 0.436], ["N", 0.6667, 0.1667, 0.436], ["N", 0.8333, 0.5, 0.436], ["N", 0.0, 0.8333, 0.436], ["N", 1.0, 0.3333, 0.436], ["Ga", 0.1667, 0.6667, 0.3976], ["Ga", 0.3333, 1.0, 0.3976], ["Ga", 0.1667, 0.1667, 0.3976], ["Ga", 0.3333, 0.5, 0.3976], ["Ga", 0.5, 0.8333, 0.3976], ["Ga", 0.5, 0.3333, 0.3976], ["Ga", 0.6667, 0.6667, 0.3976], ["Ga", 0.8333, 1.0, 0.3976], ["Ga", 0.6667, 0.1667, 0.3976], ["Ga", 0.8333, 0.5, 0.3976], ["Ga", 0.0, 0.8333, 0.3976], ["Ga", 1.0, 0.3333, 0.3976], ["N", 0.0, 0.5, 0.385], ["N", 0.1667, 0.8333, 0.385], ["N", 0.0, 0.0, 0.385], ["N", 0.1667, 0.3333, 0.385], ["N", 0.3333, 0.6667, 0.385], ["N", 0.3333, 0.1667, 0.385], ["N", 0.5, 0.5, 0.385], ["N", 0.6667, 0.8333, 0.385], ["N", 0.5, 0.0, 0.385], ["N", 0.6667, 0.3333, 0.385], ["N", 0.8333, 0.6667, 0.385], ["N", 0.8333, 0.1667, 0.385], ["Ga", 0.0, 0.5, 0.3466], ["Ga", 0.1667, 0.8333, 0.3466], ["Ga", 0.0, 0.0, 0.3466], ["Ga", 0.1667, 0.3333, 0.3466], ["Ga", 0.3333, 0.6667, 0.3466], ["Ga", 0.3333, 0.1667, 0.3466], ["Ga", 0.5, 0.5, 0.3466], ["Ga", 0.6667, 0.8333, 0.3466], ["Ga", 0.5, 0.0, 0.3466], ["Ga", 0.6667, 0.3333, 0.3466], ["Ga", 0.8333, 0.6667, 0.3466], ["Ga", 0.8333, 0.1667, 0.3466], ["N", 0.1667, 0.6667, 0.3341], ["N", 0.3333, 1.0, 0.3341], ["N", 0.1667, 0.1667, 0.3341], ["N", 0.3333, 0.5, 0.3341], ["N", 0.5, 0.8333, 0.3341], ["N", 0.5, 0.3333, 0.3341], ["N", 0.6667, 0.6667, 0.3341], ["N", 0.8333, 1.0, 0.3341], ["N", 0.6667, 0.1667, 0.3341], ["N", 0.8333, 0.5, 0.3341], ["N", 0.0, 0.8333, 0.3341], ["N", 1.0, 0.3333, 0.3341], ["H", 0.3333, 1.0, 0.3141], ["H", 0.1667, 0.1667, 0.3141], ["H", 0.3333, 0.5, 0.3141], ["H", 0.5, 0.8333, 0.3141], ["H", 0.6667, 0.6667, 0.3141], ["H", 0.6667, 0.1667, 0.3141], ["H", 0.8333, 0.5, 0.3141], ["H", 0.0, 0.8333, 0.3141], ["H", 1.0, 0.3333, 0.3141], ["Ga", 0.0001, 0.5029, 0.9995], ["Ga", 0.1676, 0.8322, 0.0011], ["Ga", 0.9997, 0.9998, 0.0009], ["Ga", 0.1656, 0.3358, 0.0003], ["Ga", 0.3359, 0.6587, 0.9984], ["Ga", 0.3345, 0.1736, 0.9999], ["Ga", 0.5034, 0.4979, 0.001], ["Ga", 0.671, 0.8325, 0.9993], ["Ga", 0.5011, 0.0009, 0.0004], ["Ga", 0.6651, 0.3312, 0.0042], ["Ga", 0.8351, 0.6672, 0.0029], ["Ga", 0.8297, 0.168, 0.9999], ["N", 0.1718, 0.6652, 0.0119], ["N", 0.3333, 0.003, 0.0111], ["N", 0.1642, 0.1671, 0.012], ["N", 0.3365, 0.4963, 0.0133], ["N", 0.5014, 0.8309, 0.0103], ["N", 0.4993, 0.332, 0.0144], ["N", 0.6678, 0.6663, 0.0129], ["N", 0.8328, 0.0023, 0.012], ["N", 0.6654, 0.1632, 0.0147], ["N", 0.8341, 0.5009, 0.0133], ["N", 0.002, 0.8345, 0.0137], ["N", 0.996, 0.3346, 0.012], ["Ga", 0.1677, 0.6659, 0.0506], ["Ga", 0.3336, 0.001, 0.0506], ["Ga", 0.1664, 0.1671, 0.0508], ["Ga", 0.3337, 0.4996, 0.0511], ["Ga", 0.4999, 0.8325, 0.0502], ["Ga", 0.4992, 0.3331, 0.052], ["Ga", 0.6662, 0.6665, 0.0514], ["Ga", 0.833, 0.0007, 0.0508], ["Ga", 0.6668, 0.1656, 0.0521], ["Ga", 0.8341, 0.5003, 0.0517], ["Ga", 0.0007, 0.8341, 0.0517], ["Ga", 0.9991, 0.3335, 0.0507], ["N", 0.0, 0.5, 0.0635], ["N", 0.1667, 0.8333, 0.0635], ["N", 0.0, 0.0, 0.0635], ["N", 0.1667, 0.3333, 0.0635], ["N", 0.3333, 0.6667, 0.0635], ["N", 0.3333, 0.1667, 0.0635], ["N", 0.5, 0.5, 0.0635], ["N", 0.6667, 0.8333, 0.0635], ["N", 0.5, 0.0, 0.0635], ["N", 0.6667, 0.3333, 0.0635], ["N", 0.8333, 0.6667, 0.0635], ["N", 0.8333, 0.1667, 0.0635], ["Ga", 0.0, 0.5, 0.1019], ["Ga", 0.1667, 0.8333, 0.1019], ["Ga", 0.0, 0.0, 0.1019], ["Ga", 0.1667, 0.3333, 0.1019], ["Ga", 0.3333, 0.6667, 0.1019], ["Ga", 0.3333, 0.1667, 0.1019], ["Ga", 0.5, 0.5, 0.1019], ["Ga", 0.6667, 0.8333, 0.1019], ["Ga", 0.5, 0.0, 0.1019], ["Ga", 0.6667, 0.3333, 0.1019], ["Ga", 0.8333, 0.6667, 0.1019], ["Ga", 0.8333, 0.1667, 0.1019], ["N", 0.1667, 0.6667, 0.1145], ["N", 0.3333, 1.0, 0.1145], ["N", 0.1667, 0.1667, 0.1145], ["N", 0.3333, 0.5, 0.1145], ["N", 0.5, 0.8333, 0.1145], ["N", 0.5, 0.3333, 0.1145], ["N", 0.6667, 0.6667, 0.1145], ["N", 0.8333, 1.0, 0.1145], ["N", 0.6667, 0.1667, 0.1145], ["N", 0.8333, 0.5, 0.1145], ["N", 0.0, 0.8333, 0.1145], ["N", 1.0, 0.3333, 0.1145], ["Ga", 0.1667, 0.6667, 0.1529], ["Ga", 0.3333, 1.0, 0.1529], ["Ga", 0.1667, 0.1667, 0.1529], ["Ga", 0.3333, 0.5, 0.1529], ["Ga", 0.5, 0.8333, 0.1529], ["Ga", 0.5, 0.3333, 0.1529], ["Ga", 0.6667, 0.6667, 0.1529], ["Ga", 0.8333, 1.0, 0.1529], ["Ga", 0.6667, 0.1667, 0.1529], ["Ga", 0.8333, 0.5, 0.1529], ["Ga", 0.0, 0.8333, 0.1529], ["Ga", 1.0, 0.3333, 0.1529], ["N", 0.0, 0.5, 0.1654], ["N", 0.1667, 0.8333, 0.1654], ["N", 0.0, 0.0, 0.1654], ["N", 0.1667, 0.3333, 0.1654], ["N", 0.3333, 0.6667, 0.1654], ["N", 0.3333, 0.1667, 0.1654], ["N", 0.5, 0.5, 0.1654], ["N", 0.6667, 0.8333, 0.1654], ["N", 0.5, 0.0, 0.1654], ["N", 0.6667, 0.3333, 0.1654], ["N", 0.8333, 0.6667, 0.1654], ["N", 0.8333, 0.1667, 0.1654], ["Ga", 0.0, 0.5, 0.2038], ["Ga", 0.1667, 0.8333, 0.2038], ["Ga", 0.0, 0.0, 0.2038], ["Ga", 0.1667, 0.3333, 0.2038], ["Ga", 0.3333, 0.6667, 0.2038], ["Ga", 0.3333, 0.1667, 0.2038], ["Ga", 0.5, 0.5, 0.2038], ["Ga", 0.6667, 0.8333, 0.2038], ["Ga", 0.5, 0.0, 0.2038], ["Ga", 0.6667, 0.3333, 0.2038], ["Ga", 0.8333, 0.6667, 0.2038], ["Ga", 0.8333, 0.1667, 0.2038], ["N", 0.1667, 0.6667, 0.2164], ["N", 0.3333, 1.0, 0.2164], ["N", 0.1667, 0.1667, 0.2164], ["N", 0.3333, 0.5, 0.2164], ["N", 0.5, 0.8333, 0.2164], ["N", 0.5, 0.3333, 0.2164], ["N", 0.6667, 0.6667, 0.2164], ["N", 0.8333, 1.0, 0.2164], ["N", 0.6667, 0.1667, 0.2164], ["N", 0.8333, 0.5, 0.2164], ["N", 0.0, 0.8333, 0.2164], ["N", 1.0, 0.3333, 0.2164], ["H", 0.3333, 1.0, 0.2364], ["H", 0.1667, 0.1667, 0.2364], ["H", 0.3333, 0.5, 0.2364], ["H", 0.5, 0.8333, 0.2364], ["H", 0.6667, 0.6667, 0.2364], ["H", 0.6667, 0.1667, 0.2364], ["H", 0.8333, 0.5, 0.2364], ["H", 0.0, 0.8333, 0.2364], ["H", 1.0, 0.3333, 0.2364], ["O", 0.3052, 0.1004, 0.8146], ["O", 0.9797, 0.5486, 0.9643], ["O", 0.7077, 0.5358, 0.6259], ["O", 0.1367, 0.333, 0.5858], ["O", 0.927, 0.2701, 0.7256], ["O", 0.4172, 0.7183, 0.7568], ["P", 0.6509, 0.2311, 0.6861], ["P", 0.7678, 0.6814, 0.6454], ["O", 0.2854, 0.1947, 0.6634], ["O", 0.9768, 0.3171, 0.7738], ["O", 0.9754, 0.9707, 0.9647], ["O", 0.8248, 0.0019, 0.7099], ["O", 0.3325, 0.2305, 0.9652], ["O", 0.3271, 0.1233, 0.7095], ["P", 0.0075, 0.3411, 0.5944], ["O", 0.1641, 0.6262, 0.7728], ["P", 0.2305, 0.9586, 0.6015], ["P", 0.4507, 0.2073, 0.7253], ["O", 0.1414, 0.8333, 0.5839], ["O", 0.6002, 0.2786, 0.8869], ["O", 0.6925, 0.3835, 0.5874], ["O", 0.8677, 0.6227, 0.6591], ["O", 0.9945, 0.5668, 0.6912], ["P", 0.2494, 0.4905, 0.9465], ["O", 0.3403, 0.4186, 0.935], ["O", 0.4133, 0.9797, 0.7871], ["O", 0.7145, 0.8103, 0.9642], ["P", 0.0003, 0.8323, 0.9045], ["Al", 0.5551, 0.6958, 0.7464], ["O", 0.9607, 0.3076, 0.6719], ["O", 0.4503, 0.2423, 0.6257], ["O", 0.2088, 0.7834, 0.672], ["O", 0.0021, 0.3352, 0.6247], ["P", 0.0704, 0.3882, 0.6524], ["O", 0.3048, 0.0926, 0.5857], ["O", 0.4525, 0.1208, 0.8535], ["P", 0.8538, 0.8399, 0.9527], ["O", 0.6528, 0.301, 0.9688], ["O", 0.5189, 0.9896, 0.5835], ["P", 0.458, 0.2741, 0.6537], ["O", 0.8545, 0.8232, 0.9237], ["O", 0.7469, 0.4685, 0.9216], ["O", 0.8763, 0.7074, 0.9644], ["O", 0.6334, 0.7002, 0.6241], ["O", 0.1183, 0.9592, 0.9148], ["O", 0.2264, 0.5865, 0.6981], ["O", 0.7578, 0.9594, 0.6088], ["O", 0.3732, 0.3147, 0.7869], ["P", 0.207, 0.2583, 0.6768], ["O", 0.0703, 0.1679, 0.6893], ["O", 0.7913, 0.1758, 0.9637], ["O", 0.7011, 0.3022, 0.8443], ["O", 0.7185, 0.722, 0.6684], ["O", 0.3225, 0.7361, 0.5845], ["O", 0.7164, 0.1416, 0.6854], ["Al", 0.895, 0.1697, 0.6961], ["O", 0.1248, 0.5442, 0.6519], ["P", 0.6568, 0.1766, 0.9563], ["P", 0.0119, 0.6877, 0.9526], ["O", 0.3119, 0.8902, 0.8316], ["O", 0.8031, 0.6454, 0.5835], ["O", 0.5187, 0.3834, 0.8507], ["P", 0.4313, 0.9055, 0.8107], ["O", 0.6438, 0.2002, 0.9266], ["O", 0.1488, 0.3748, 0.9661], ["O", 0.9887, 0.972, 0.5895], ["P", 0.4076, 0.4402, 0.7195], ["O", 0.5368, 0.4768, 0.9656], ["O", 0.5949, 0.2241, 0.7146], ["O", 0.193, 0.3547, 0.6543], ["O", 0.0187, 0.4787, 0.5853], ["O", 0.5004, 0.8304, 0.6209], ["O", 0.3331, 0.9187, 0.6163], ["O", 0.3056, 0.3769, 0.6964], ["O", 0.5673, 0.9691, 0.8236], ["O", 0.5937, 0.2525, 0.8008], ["O", 0.1845, 0.5229, 0.9252], ["O", 0.4844, 0.3097, 0.9259], ["O", 0.3011, 0.5053, 0.7862], ["P", 0.7249, 0.2859, 0.8142], ["O", 0.8067, 0.2032, 0.8127], ["P", 0.555, 0.2778, 0.8564], ["O", 0.8582, 0.4231, 0.8037], ["O", 0.5289, 0.037, 0.9644], ["P", 0.9907, 0.9586, 0.6197], ["P", 0.9536, 0.3446, 0.8028], ["O", 0.4492, 0.1781, 0.7538], ["P", 0.6324, 0.3324, 0.9148], ["O", 0.5234, 0.41, 0.6669], ["Al", 0.4202, 0.1488, 0.7872], ["P", 0.8563, 0.9538, 0.736], ["P", 0.6368, 0.8185, 0.6093], ["P", 0.1557, 0.6409, 0.6815], ["O", 0.7869, 0.5824, 0.7091], ["O", 0.0047, 0.697, 0.9236], ["O", 0.1869, 0.9897, 0.8586], ["O", 0.3749, 0.7451, 0.8036], ["P", 0.4254, 0.3596, 0.9486], ["O", 0.717, 0.8355, 0.7465], ["O", 0.9321, 0.7624, 0.8806], ["O", 0.4965, 0.5945, 0.7169], ["O", 0.1437, 0.9664, 0.624], ["O", 0.8889, 0.0801, 0.7567], ["O", 0.973, 0.9257, 0.7367], ["O", 0.3128, 0.3957, 0.7447], ["P", 0.3044, 0.653, 0.778], ["P", 0.8638, 0.2078, 0.7523], ["O", 0.7246, 0.1826, 0.7589], ["O", 0.523, 0.1799, 0.6674], ["P", 0.8469, 0.551, 0.6868], ["O", 0.5395, 0.4893, 0.5866], ["O", 0.1412, 0.8097, 0.965], ["P", 0.4203, 0.8652, 0.6005], ["O", 0.3555, 0.618, 0.9639], ["O", 0.4998, 0.373, 0.7227], ["O", 0.7584, 0.3843, 0.6787], ["O", 0.5813, 0.7603, 0.5811], ["O", 0.0703, 0.3947, 0.8205], ["P", 0.6823, 0.5126, 0.5961], ["O", 0.8712, 0.2158, 0.5852], ["P", 0.3871, 0.4411, 0.7741], ["O", 0.5341, 0.5604, 0.7685], ["O", 0.8948, 0.8001, 0.6273], ["O", 0.9946, 0.066, 0.6367], ["P", 0.2942, 0.0197, 0.8393]]}, "definitions": "The barrier for holes is the channel's valence edge less the insulator's, and that for electrons is the insulator's conduction edge less the channel's. By our own rule, the glass's valence edge passes over one filled level for every 20 anions, which in oxides usually puts it 0.2 to 0.7 eV under the highest, and with nitrogen can put it further. Its conduction edge passes over up to as many empty levels that are spread over fewer than ten atoms.", "run_times": ["r²SCAN and HSE06 on the channel's crystal (4 atoms): 11 s on 16 vCPUs (Intel Xeon).", "melt, quench and vibrations of the glass with PET-MAD, 6 runs (109 atoms): 1,980 to 2,245 s each on 4 vCPUs (AMD EPYC).", "r²SCAN relaxation of the glass in the DFT code, 6 runs (109 atoms): 402 to 866 s each on 16 vCPUs (AMD EPYC, Intel Xeon).", "levels of the glass in the DFT code, once with HSE06 and twice with dielectric-dependent PBE0, 6 runs (109 atoms): 242 to 1,075 s each on 16 vCPUs (AMD EPYC, Intel Xeon).", "melt and quench of the insulator on the channel with PET-MAD, 10 runs (293 atoms): 911 to 1,901 s each on 16 vCPUs (AMD EPYC, Intel Xeon).", "r²SCAN relaxation of the stack in the DFT code, 10 runs (383 atoms): 719 to 1,563 s each on 16 vCPUs (AMD EPYC, Intel Xeon)."]}